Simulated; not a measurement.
{"formula": "K2AuPuO6", "space_group": "I4/mmm", "property": "magnetic ordering temperature, exchange couplings and magnons", "method": {"name": "r²SCAN+U (U = 1 eV on Pu) fit to collinear orders' energies, with a classical Monte Carlo", "program": "The DFT code and UppASD 6.0.2", "known_error": "Our tests had too few crystals with such spins to give its error."}, "notes": ["These values belong to the calculated collinear order, which may well not be the real one, and another order would have others.", "The couplings are from the energies of collinear orders, with the relaxed crystal held. 12 runs were made, in cells of up to 40 atoms. The k-meshes have 30 to 75 points.", "The Curie–Weiss temperature is much rougher than an ordering temperature, and can have the wrong sign where couplings compete.", "With the same couplings, quantum spins S would have mean-field and Curie–Weiss temperatures (S + 1)/S times as large as these classical ones.", "With a U the couplings and magnons may still be too strong. Classical spins order too low, which can hide that in the temperature.", "The remaining notes are on the crystal's structure and ground state.", "With spin–orbit coupling a gap in r²SCAN+U is usually too narrow, so it needn't be nearer the real one than the gap without.", "r²SCAN+U can choose the wrong magnetic order, or give one to a crystal that really has none."], "caution": "Some of these results are doubtful; see the notes after them.", "values": {"neel_temperature_K": null}, "structure": {"cell": {"a": 5.729, "c": 9.432}, "sites": [["K", "4d", 0, 0.5, 0.25], ["Au", "2a", 0, 0, 0], ["Pu", "2b", 0, 0, 0.5], ["O", "4e", 0, 0, 0.3061], ["O", "8h", 0.2429, 0.2429, 0]], "relaxed_in": "r²SCAN+U (U = 1 eV on Pu)", "starting_structure": "a calculated one from the Alexandria database"}, "ground_state": {"method": "r²SCAN+U", "program": "dft", "energy_above_hull_meV_per_atom": 61, "magnetic_order": "antiferromagnetic"}, "notes_on_the_results": {"notes": ["Because of the f moments of Pu, none of the figures below is given as a value.", "They are fitted to E = −Σ J e·e over pairs of unit vectors, so a positive J favours parallel spins. There are 3 couplings, out to 8.1 Å, which take in those of longer bonds. The fit misses the energies by 0.02 meV per spin, where those energies span 2.9 meV per spin. The spins are Pu 1.0 μB, by the orders' net moments. Spin–orbit coupling is left out, and the functional describes the f moments of Pu badly, so what follows may be far from the truth.", "The chief couplings in meV, each with the first atom's number of such neighbours and how their spins lie: Pu–Pu −0.09 (4 at 5.73 Å, half opposed), −0.07 (8 at 6.22 Å, half opposed), −0.62 (4 at 8.10 Å, opposed).", "All of one atom's couplings add up to: Pu +2.47 meV. In such a sum each counts as positive where it favours this order. In the model, parallel spins lie 2.9 meV per spin above this order, with the structure held.", "Cooled in UppASD, the model ends in a spiral or canted state, 0.01 meV per spin below this order. That gain is 0.4% of the cooled state's energy. In that state the Pu–Pu pairs at 6.22 Å that are parallel in this order have a mean cosine of +0.17, and the Pu–Pu pairs at 6.22 Å that are opposed in this order have a mean cosine of −0.30. The gain is under twice what the fit misses its own energies by, so it doesn't show which state is really lower.", "In a classical Monte Carlo (UppASD) the cooled state orders at 4.4 K, against 9.5 K in mean field. That state isn't the collinear order that was calculated, but is nearly level with it and has no net moment either. In one direction its order has next to no stiffness, since its layers or chains are hardly coupled or since couplings cancel, and a lone layer or chain of such spins never quite orders. So the Monte Carlo's figure is only an estimate: the temperature at which the order spreads across the finite sample that was simulated, or across one of its layers. Whether and where the real crystal orders would depend on its anisotropy and on quantum fluctuations, which are left out. The Curie–Weiss temperature is −13 K for these classical spins.", "The remaining notes are on the crystal's structure and ground state.", "The ground state's moments on plutonium are the spins alone, without the orbital moments that spin–orbit coupling brings. The real moments on plutonium, and their order, may be quite different, or they may vanish."]}, "run_times": {"this_property": ["r²SCAN+U single point, 8 runs (spin-polarised): from 51 s (20 atoms, 64 k-points) to 2.8 min (40 atoms, 36 k-points) on 16 vCPUs, summing to 11 min.", "r²SCAN+U single point, 4 runs (20 atoms, spin-polarised): from 89 s (60 k-points) to 2.7 min (75 k-points) on 4 vCPUs (Intel Xeon), summing to 8.1 min.", "UppASD, classical Heisenberg Monte Carlo temperature scan with the model's ground state and spin waves (2 spins and 16 couplings per cell, supercells of some thousands of spins): 70 s on 16 vCPUs (AMD EPYC).", "Together these used 3.8 vCPU-hours."]}}